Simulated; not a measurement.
{"formula": "PtTiS4", "space_group": "C2/m", "property": "refractive index and optical absorption", "method": {"name": "r²SCAN+rVV10 by independent particles, moved to HSE06's gap, without excitons, local fields, phonons or spin–orbit coupling", "program": "dft", "known_error": "In our tests on 54 crystals with direct gaps over 1.2 eV, it missed the refractive index measured below the gap by 3% on average, while Abbe numbers were about a quarter too high, and absorption near the edge was often only half the measured."}, "notes": ["Local fields would lower the index and the absorption most for light polarised perpendicular to its layers. In our tests on four layered semiconductors, that index less the one within the layers was 0.2 to 0.6 too high, so a large birefringence may be half the real one, and a small one many times too small or of the wrong sign. If p, d or f levels of Pt form a band edge, spin–orbit coupling mixes them, which can brighten a weak or forbidden transition, though not one that parity forbids, and can shrink the spread between polarisations.", "The onsets share the error of HSE06's gap. In our tests on nine compounds of Pd, Pt or Ir without moments, none an oxide, fluoride or chloride, HSE06 missed the measured gap by 0.3 eV on average, either way.", "Coordinates of k are in the reciprocal axes of the conventional cell."], "caution": "The crystal's structure or ground state is in some doubt; see the notes after the results.", "values": {"refractive_index_at_long_wavelengths": 3.59, "electronic_permittivity": 12.9, "refractive_index_at_589_nm": 3.21, "refractive_index_at_589_nm_by_polarisation": {"along b": 2.13, "at 37° from a": 3.41, "at 12° from c": 4.05}, "birefringence_at_long_wavelengths": 0.854, "birefringence_at_589_nm": 1.928, "abbe_number": null, "onset_of_direct_absorption_at_1_per_μm_eV": 1.28, "onset_above_band_gap_eV": 0.16, "onset_of_direct_absorption_at_10_per_μm_eV": 1.55, "direct_absorption_at_589_nm_per_μm": 28, "efficiency_of_an_ideal_solar_cell_0.5_μm_thick_by_direct_absorption_percent": 27.1}, "structure": {"cell": {"a": 12.703, "b": 3.473, "c": 5.854, "beta": 115.46}, "sites": [["Pt", "2a", 0, 0, 0], ["Ti", "2d", 0, 0.5, 0.5], ["S", "4i", 0.1222, 0, 0.449], ["S", "4i", 0.3803, 0, 0.0444]], "relaxed_in": "r²SCAN+rVV10", "starting_structure": "a calculated one from the Open Quantum Materials Database"}, "ground_state": {"method": "r²SCAN+rVV10", "program": "dft", "energy_above_hull_meV_per_atom": 81, "magnetic_order": "none"}, "notes_on_the_results": {"notes": ["Every transition is moved up by 0.63 eV, which makes the least direct gap 1.27 eV, as in HSE06. The band gap in HSE06 is 1.13 eV, and without phonons nothing is absorbed between the two.", "The transition across r²SCAN+rVV10's least direct gap, at the zone-boundary point k = (0, 0, 0.5), is weak: its Kane energy 2|p|²/m is 0.31 eV, as a mean over polarisations. The first transition at that point whose mean Kane energy is 1 eV or more lies 0.25 eV higher.", "Some polarisation reaches 1 per μm at 1.27 eV, and at 1.48 eV all of them do, a spread of 0.22 eV. The first polarisation lies at 9° from a and the last along b, 90° apart.", "Up to 8 eV, the mean ε₂, smoothed by 0.1 eV, has peaks of 15 at 1.8 eV, 14 at 3.4 eV and 13 at 4.5 eV.", "Light of 589 nm lies above the direct gap, so the index there is the real part of a complex one, which we haven't tested and which can change fast with the wavelength. The mean index doesn't rise from 656 nm to 486, where it is 3.62 and 3.28, so it has no Abbe number.", "Sunlight (AM1.5G) offers 43.6 mA/cm² above the band gap of 1.13 eV, of which a film 500 nm thick on a mirror, with no reflection at its front, absorbs 35.6 by direct transitions. With only the radiative loss of a perfect absorber with that gap, a film's efficiency would be 27.1%.", "The remaining notes are on the crystal's structure and ground state.", "In r²SCAN+rVV10, a gap as narrow as this crystal's is often half the real one, or less."]}, "run_times": {"this_property": ["HSE06 single point with band energies (6 atoms, 135 k-points, bands at 7 k-points): 15 s on 16 vCPUs (AMD EPYC).", "r²SCAN+rVV10 single point with independent-particle optics (6 atoms, 288 k-points, 144-point k-mesh for the optics, 61 bands, k·p interpolation between the k-points): 32 s on 4 vCPUs (AMD EPYC).", "r²SCAN+rVV10 single point with independent-particle optics (6 atoms, 288 k-points, 1 k-point for the optics, 20 empty bands): 21 s on 4 vCPUs (AMD EPYC).", "Together these used 7.5 vCPU-minutes."]}}